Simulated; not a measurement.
{"formula": "PbB4O7", "space_group": "Pmn2_1", "property": "point defect", "of": {"defect": "Nd on Pb's site"}, "method": {"name": "r²SCAN supercell at one k-point, searched from several starting structures in PBEsol, corrected for its size, and set against HSE06's band edges, with the 4f electrons of Nd held in the core, as many as Nd³⁺ has", "program": "VASP 6.6.1, with our DFT code for the band edges and the permittivity, and pydefect 0.10.1 for the correction", "known_error": "This sort of defect wasn't checked systematically, but donors' levels deeper than 0.1 eV were 0.4 eV from measured ones on average, and anion vacancies' 0.6 eV; any level at which the 4f shell of Nd gains or loses an electron is missing, and so is any charge that needs one; formation energies were 0.5 eV off for Schottky and Frenkel pairs, nearly all in halides, and a like calculation of neutral oxygen vacancies was 0.8 eV off."}, "notes": ["Charges from +1 to −1 were calculated, in a supercell of 120 atoms whose images lie 9.6 Å apart. There, at one mean-value k-point, away from Γ, VASP relaxed eleven defect structures with PBEsol, and then, with r²SCAN, the best at each charge that the defect held. A relaxation stops, often at its first step in the second functional, once it is predicted to gain under 4 meV more in the first or 8 meV in the second, and that gain is counted. One that runs out of steps may have up to 50 meV left. The size correction (after Kumagai and Oba) uses a static permittivity of 12 to 22 by axis.", "Only the nearest neighbours are listed, so longer bonds may be left out. In such a compound of Pb, HSE06's gap may be too wide as well as too narrow, and the levels' depths err with it. The edges' error also passes into the formation energies of charged states, and of those with a shallow or localised carrier.", "The remaining notes are on the crystal's structure and ground state.", "The gap in r²SCAN is typically 20 to 30% too narrow, by our tests.", "With spin–orbit coupling a gap in r²SCAN is usually too narrow, so it needn't be nearer the real one than the gap without."], "caution": "Some of these results are doubtful; see the notes after them.", "values": {"host_band_gap_eV": 5.63, "stable_charges": [1, 0], "further_charges_may_be_stable": true, "transition_levels": [{"charges": "+1/0", "above_valence_band_eV": 4.96, "below_conduction_band_eV": 0.66, "kind": "electron localised at the defect"}], "formation_energy_with_fermi_level_at_valence_band_top_eV": {"+1": -3.04, "0": 1.92}, "formation_energy_with_fermi_level_in_mid_gap_eV": -0.23, "growth_for_these_energies": {"favours_the_defect": "most", "chemical_potentials_from_elements_at_0_K_eV": {"Nd": -5.04, "Pb": 0.0}, "in_equilibrium_with": ["elemental Pb", "solid B₂O₃ from the Materials Project", "solid NdB₃O₆ from the Materials Project"]}, "unpaired_electrons_outside_4f_shells": {"+1": 0, "0": 1}, "capture_of_a_carrier": {"charge_before": 0, "captures": "hole", "zero_phonon_line_eV": 4.96, "relaxation_energy_eV": 0.73, "mean_phonon_energy_meV": 102, "huang_rhys_factor": 7.2, "classical_barrier_to_nonradiative_capture_eV": 6.08, "emission_peak_if_radiative_eV": 4.23, "emission_width_at_300_K_eV": 0.66}}, "structure": {"cell": {"a": 10.858, "b": 4.46, "c": 4.249}, "sites": [["Pb", "2a", 0, 0.1962, 0], ["B", "4b", 0.1221, 0.6741, 0.4926], ["B", "4b", 0.2485, 0.8233, 0.9653], ["O", "2a", 0, 0.7641, 0.3852], ["O", "4b", 0.1367, 0.7304, 0.8245], ["O", "4b", 0.1446, 0.3609, 0.419], ["O", "4b", 0.2194, 0.872, 0.3197]], "relaxed_in": "r²SCAN", "starting_structure": "a measured one from the Crystallography Open Database"}, "ground_state": {"method": "r²SCAN", "program": "our DFT code", "energy_above_hull_meV_per_atom": 0, "magnetic_order": "none"}, "notes_on_the_results": {"notes": ["Aligned by the mean electrostatic potential, HSE06's valence-band top lies 0.65 eV below r²SCAN's, and its conduction-band bottom 0.17 eV above r²SCAN's, whose gap is 4.80 eV with the supercell's settings. These values leave out spin–orbit coupling, which narrows the ground state's gap by 0.58 eV. Unless it is said below, a deep level stays put while those edges move, so its depth changes by that edge's shift.", "At the level (+1/0) the electron is localised on a single Nd (one with 15 O neighbours). Its energy is taken from the orbital that it fills, in the distorted cell with that orbital empty, since r²SCAN would spread it out, and moves with the conduction-band bottom from r²SCAN to HSE06. It isn't known whether the defect can turn negative, since no starting structure put a second electron into the first one's distortion.", "At a charge of +1, it has 10 O at 2.45 to 2.92 Å, where Pb had 10 O at 2.48 to 3.02 Å. At a charge of 0 the defect has the localised electron. 88% of its orbital is on one Nd. The Nd's 15 bonds to O, of 2.45 to 3.27 Å, change by between −0.04 and +0.14 Å.", "At a charge of 0 the defect can capture a hole from the valence-band top, which frees 4.96 eV. The atoms then move, by 1.7 amu^½ Å in mass-weighted distance, and give 0.73 eV to phonons, so the emission peaks at 4.23 eV. Of that relaxation, 0.38 eV is the correction for the cell's size, mostly for the ions' polarisation beyond it. The motion and its forces are only those within the cell. By the forces that set off that motion, the phonons' mean energy is 102 meV, and so the Huang–Rhys factor is 7.2. That makes the band 0.64 eV wide at half its height in the cold, and 0.66 eV at 300 K. The two states' parabolas cross 6.1 eV up, which is the classical barrier to capture without light. Any error in HSE06's gap passes into these energies. Stiff modes rule the phonons' mean energy, so the Huang–Rhys factor is a lower bound. This isn't the light of a transition within Nd's own d or f shells, which wasn't calculated. The hole is taken from its band's edge, though by this method it first traps itself in this crystal, by 0.31 eV, which would lower the zero-phonon line by as much. In our tests in GaN, this method's emission peaks were 0.15 to 0.9 eV too low.", "The 4f electrons of Nd are held in the core, so any band edge, level or trapping that they would bring is left out. At a charge of −1 the extra electrons spread widely from each of the search's usual starting structures that settled in PBEsol, whose conduction band lies too low. So four distorted starting structures were relaxed again at a k-point where that band lies 0.49 eV higher. The lowest structure that kept those electrons localised was relaxed in r²SCAN at the usual k-point, and kept them there too.", "With the Fermi level at the valence-band top, the formation energy is 8.71 eV at a charge of −1. By these runs that charge is never stable, and in a larger cell the defect may not keep it.", "O₂ is taken as no richer than at 1000 K and 1 bar, and all else is at 0 K. With the Fermi level less than 3.04 eV above the valence-band top its energy is below zero, so it would form until it had pushed the Fermi level back."]}, "run_times": {"this_property": ["Our DFT code, r²SCAN single point (24 atoms, 60 k-points): 11 s on 4 vCPUs (AMD EPYC).", "Our DFT code, HSE06 single point with band energies (24 atoms, 36 k-points, bands at 3 k-points): 42 s on 16 vCPUs (AMD EPYC).", "Our DFT code, r²SCAN single point with band energies (24 atoms, 147 k-points, bands at 4 k-points): 23 s on 4 vCPUs (Intel Xeon).", "Our DFT code, r²SCAN DFPT Γ-point phonons, permittivity and Born charges with their ground state (24 atoms, 60 k-points, further k-points of its own for the field's response): 50 s on 16 vCPUs (AMD EPYC).", "pydefect, finite-size charge corrections, 17 runs: 1 to 4 s each on 4 vCPUs (AMD EPYC), summing to 32 s.", "Its runs, timed or not, include those on the perfect crystal, and any on an element, but not those behind its hull of competing phases."]}}